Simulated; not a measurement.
{"formula": "BiTiRuO6", "space_group": "P312", "property": "Mössbauer parameters", "of": {"nucleus": "99Ru"}, "method": {"name": "r²SCAN", "program": "dft", "known_error": "In our tests its isomer shifts missed 11 measured ones by 0.06 mm/s on average, of a range of 1.9."}, "notes": ["The parameters are for atoms at rest. Velocities are for the γ ray of 89.4 keV. The coupling is eQVzz, for the excited level's tabulated quadrupole moment Q of +231 mb (Stone, IAEA, INDC(NDS)-0833, 2021).", "The hyperfine field rests on the calculated magnetic order, leaves out its orbital and dipolar parts, which can be as large, and isn't given as a value. In our tests on two oxides, with parallel spins, it was 0.9 and 2.9 times the measured one.", "The isomer shift is against Ru metal, from the density at the nucleus by a straight line that is fitted to the measured shifts of 11 sites. Four of those are complex ions, which we calculated in salts of our own choice. We haven't compared this nucleus's calculated couplings with measured ones.", "Spin–orbit coupling is left out, which can move the gradients at and beside Bi. In our tests it moved some heavy elements' by next to nothing, and Bi's in Bi₂Se₃ by over half.", "The gradients are those of the magnetic state, whose order, uneven filling of the orbitals or slight distortion can give a site a gradient or an asymmetry that the structure's symmetry forbids.", "The gradient at Ru depends on how its open d shell is filled, which spin–orbit coupling, left out here, can change. In our tests on four salts of Fe with nearly degenerate d orbitals, the splittings were mostly 1.6 to 3 times too large.", "The remaining notes are on the crystal's structure and ground state.", "The ground state's two gaps alone don't show whether spin–orbit coupling has inverted the bands.", "With spin–orbit coupling a gap in r²SCAN is usually too narrow, unless the bands are inverted, so it needn't be nearer the real one than the gap without.", "The magnetic orders were compared without spin–orbit coupling, which is strong on Ru, and can change which is lowest.", "r²SCAN can choose the wrong magnetic order, or give one to a crystal that really has none."], "caution": "The crystal's structure or ground state is in some doubt; see the notes after the results.", "structure": {"cell": {"a": 5.147, "c": 4.957}, "sites": [["Bi", "1a", 0, 0, 0], ["Ti", "1d", "1/3", "2/3", 0.5], ["Ru", "1f", "2/3", "1/3", 0.5], ["O", "6l", 0.3692, 0.0012, 0.2837]], "relaxed_in": "r²SCAN", "starting_structure": "a calculated one, made by putting other elements into a structure from the Materials Project or the Crystallography Open Database and relaxing it with the learned potential PET-OMat"}, "values": {"sites": {"Ru": {"isomer_shift_mm_per_s": 0.02, "quadrupole_coupling_mm_per_s": 0.07, "Vzz_1e21_V_per_m2": 0.92, "asymmetry": 0.11, "Vzz_axis": "at 54° to its shortest bond (to O)", "contact_hyperfine_field_T": null}}}, "ground_state": {"method": "r²SCAN", "program": "dft", "energy_above_hull_meV_per_atom": 0, "magnetic_order": "antiferromagnetic"}, "notes_on_the_results": {"notes": ["At Ru the calculation gives a contact hyperfine field of size 47.7 T.", "By Löwdin's projections, Ru's d orbitals hold 5.95 electrons, and dxy + dx²−y² − (dxz + dyz)/2 − dz² is 0.00, with z along the axis of Vzz. These counts move charge from anions to cations, so they compare only between sites with like neighbours, and to about 0.03 electron. A positive imbalance makes Vzz more positive, but uneven p orbitals, which aren't counted, often outweigh it.", "The remaining notes are on the crystal's structure and ground state.", "Without a U, the gap in r²SCAN of a compound with moments on an open d shell can be several times too narrow."]}, "run_times": {"this_property": ["r²SCAN single point with electric field gradients (18 atoms, 180 k-points, spin-polarised): 19 s on 16 vCPUs (AMD EPYC).", "r²SCAN single point (18 atoms, 180 k-points, spin-polarised): 28 s on 16 vCPUs (AMD EPYC).", "Together these used 13 vCPU-minutes."]}}